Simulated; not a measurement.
{"formula": "NpO(AsO4)", "space_group": "C2/c", "property": "orbital make-up of the electronic states", "method": {"name": "r²SCAN, with Löwdin's projections of the states", "program": "our DFT code", "known_error": "In our tests on 61 crystals, our DFT code and VASP agreed within 0.05 eV on a centre and 1 point on a share nine times in ten, but another choice of orbitals often changes a share by 10 to 60% of itself, and typically moves a centre by 0.1 eV, or by 0.3 for an early metal's d and 0.7 for a metal's p."}, "notes": ["Our DFT code projects the states on free atoms' orbitals, made orthogonal by Löwdin's method, and our own script averages over energy, so counts and shares are approximate.", "A shell's centre is the mean energy of the middle 80% of its filled states, over all its element's atoms, and its marks are the means around their 10% and 90% points. Its count includes its share of the bonds, so a formally empty shell has one too.", "What a shell has below the lowest energy that is counted, as in the 2s bands of N, O and F, is left out, so its count can be short.", "Energies are from the valence-band top, and states are counted down to −12 eV, or −17 for As 4s. A shell may have gaps between its marks, so its centre is a mean and needn't be a level. Weight in a distant band can pull a mark far out, and the centre too.", "In reality the 5f states of Np are much changed by spin–orbit coupling and by correlation, which are left out, so their figures are only a rough guide.", "The shares of the highest filled and the lowest empty state are means over any states that are degenerate with them. Those within 0.3 eV can differ, since a flatter band nearby can outweigh that state.", "The rest of the states lies in shells that aren't named, such as most elements' outer s, or in no orbital, as between the atoms. Most metals' empty p shells aren't projected on, so their neighbours' counts and shares take in part of that weight.", "The d shell of Np is wide enough to take in part of the neighbours' states, so its weight in the filled states can be too high.", "The remaining notes are on the crystal's structure and ground state.", "A partly filled 5f shell has several states in r²SCAN, and a calculation can end in one that is up to 0.1 eV per atom above the lowest, with another gap and another ranking of the magnetic orders.", "The ground state's moments on neptunium are the spins alone, without the orbital moments that spin–orbit coupling brings. The real moments on neptunium, and their order, may be quite different, or they may vanish.", "r²SCAN puts the filled 5f levels of neptunium too high and the empty ones too low, so the real gap may be much wider than r²SCAN's, as it was by 1.5 to 2 eV in our tests of three dioxides.", "With spin–orbit coupling a gap in r²SCAN is usually too narrow, so it needn't be nearer the real one than the gap without.", "r²SCAN can choose the wrong magnetic order, or give one to a crystal that really has none."], "structure": {"cell": {"a": 8.258, "b": 7.882, "c": 8.01, "beta": 120.48}, "sites": [["Np", "4a", 0, 0, 0], ["As", "4e", 0, 0.3877, 0.25], ["O", "4e", 0, 0.944, 0.25], ["O", "8f", -0.0123, 0.2638, 0.0708], ["O", "8f", 0.1922, 0.5105, 0.3427]], "relaxed_in": "r²SCAN", "starting_structure": "a calculated one from the Alexandria database"}, "values": {"filled_shells": {"Np 6d": {"electrons_per_atom": 1.5, "centre_eV": -4.32, "lower_mark_eV": -7.0, "upper_mark_eV": -2.8}, "Np 5f": {"electrons_per_atom": 3.6, "centre_eV": -1.6, "lower_mark_eV": -4.1, "upper_mark_eV": -0.1}, "As 4s": {"electrons_per_atom": 0.5, "centre_eV": -9.2, "lower_mark_eV": -9.6, "upper_mark_eV": -8.3}, "As 4p": {"electrons_per_atom": 1.1, "centre_eV": -5.7, "lower_mark_eV": -6.5, "upper_mark_eV": -3.9}, "O 2p": {"electrons_per_atom": 4.7, "centre_eV": -3.33, "lower_mark_eV": -6.2, "upper_mark_eV": -1.8}}, "shares_within_0.3_eV_of_the_valence_band_top_percent": {"Np 5f": 84, "O 2p": 12, "As 4p": 1, "As 4s": 1, "the rest": 2}, "shares_within_0.3_eV_of_the_conduction_band_bottom_percent": {"Np 5f": 88, "O 2p": 8, "Np 6d": 1, "the rest": 2}, "shares_of_the_highest_filled_state_percent": {"Np 5f": 83, "O 2p": 15, "the rest": 2}, "shares_of_the_lowest_empty_state_percent": {"Np 5f": 92, "O 2p": 5, "As 4p": 1, "the rest": 2}}, "ground_state": {"method": "r²SCAN", "program": "our DFT code", "energy_above_hull_meV_per_atom": 0, "magnetic_order": "antiferromagnetic"}, "run_times": {"this_property": ["Our DFT code, r²SCAN single point with density of states (28 atoms, 4×4×4 k-mesh, 448-point k-mesh for the density of states, spin-polarised): 72 s on 16 vCPUs (AMD EPYC)."]}}